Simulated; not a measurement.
{"formula": "Mg4Se3S", "space_group": "R3m", "property": "large polarons", "method": {"name": "r²SCAN+rVV10, by Fröhlich's model and Feynman's solution of it, from the band masses, the Born charges and the vibrations at Γ, with the response to a field in r²SCAN", "program": "dft", "known_error": "In our tests on six simple semiconductors and halides, the electrons' coupling lay within 20% of the value that follows from measurements in five (listed by Devreese, arXiv:cond-mat/0004497) and was half of it in CuCl (whose measured phonon we took from memory), and holes, edges of d or f bands and compounds of Pb, Bi or Po weren't tested."}, "notes": ["Spin–orbit coupling is left out. Where an edge is made of the levels of Se, other than s levels, it can change that carrier's mass severalfold, and the other values change with the mass.", "Masses are in electron masses, at the polar phonons' energy from each band edge, and α is the Fröhlich coupling. The model leaves out short-range forces, which can trap a carrier whatever its α.", "The remaining notes are on the crystal's structure and ground state.", "The gap in r²SCAN+rVV10 is typically 20 to 30% too narrow, by our tests."], "caution": "The crystal's structure or ground state is in some doubt; see the notes after the results.", "values": {"electron_frohlich_coupling": 0.743, "electron_polaron_binding_meV": 34, "electron_polaron_mass_m_e": 0.27, "hole_frohlich_coupling": 2.13, "hole_polaron_binding_meV": 100, "hole_polaron_mass_m_e": 3.3, "mean_longitudinal_polar_phonon_meV": 45}, "structure": {"cell": {"a": 4.14, "c": 40.621}, "sites": [["Mg", "3a", 0, 0, 0], ["Mg", "3a", 0, 0, 0.2483], ["Mg", "3a", 0, 0, 0.4965], ["Mg", "3a", 0, 0, 0.7447], ["Se", "3a", 0, 0, 0.1851], ["Se", "3a", 0, 0, 0.4334], ["Se", "3a", 0, 0, 0.9368], ["S", "3a", 0, 0, 0.6845]], "relaxed_in": "r²SCAN+rVV10", "starting_structure": "a calculated one from the Materials Project"}, "ground_state": {"method": "r²SCAN+rVV10", "program": "dft", "energy_above_hull_meV_per_atom": 39, "magnetic_order": "none"}, "notes_on_the_results": {"notes": ["ε∞ is 4.14 and ε₀ is 6.55, and 1/ε∞ − 1/ε₀, as a mean over directions, is 0.0891. The longitudinal polar modes that screen most lie at about 46 meV.", "Electrons, at Γ: the conductivity mass is 0.23, and α uses ⟨√m⟩² = 0.23. Summed over the polar modes, α is 0.74, and with a mean phonon of 45 meV the length √(ħ/2mω) is 19.1 Å. The polaron is bound by 33.9 meV, and its mass is 0.27.", "Holes, at Γ: the conductivity mass is 1.9, and α uses ⟨√m⟩² = 1.9, over 2 bands. Summed over the polar modes, α is 2.13, and with a mean phonon of 45 meV the length √(ħ/2mω) is 6.6 Å. The polaron is bound by 99.5 meV, and its mass is 3.3. With the band's anisotropy, the coupling adds to the polaron's mass, to first order, as α = 2.80 would in a round band. The bands' mixing, which is left out, would make the polaron heavier. By direction and band, the masses run from about 0.25 to 15 or more, so one mass stands for them only roughly. The band is no ellipsoid, and by a rough estimate its warping could change the polaron's mass by a tenth to a fifth.", "Each band within 0.12 eV of an edge is calculated out to 0.4 Å⁻¹ from it, and interpolated smoothly between the calculated directions. The conductivity mass is from the carriers' mean squared speed in those bands, by Boltzmann's weights. Their kT is set to two fifths of the phonons' energy, so that a parabolic band's current would be carried at that energy.", "For the coupling and the range of masses, a band is taken as a parabola in each direction, which understates α and the polaron's mass where it flattens further out. Where it doesn't reach the phonons' energy, the parabola is fitted where it comes nearest to that, and is rough. In the coupling, a split-off band counts by its Boltzmann factor at 300 K, or is left out if it's over 0.04 eV away and flat in some direction. A polaron's mass is the conductivity mass times the factor that Feynman's whole solution gives for the ellipsoid that best fits its band.", "The remaining notes are on the crystal's structure and ground state.", "Another structure of this formula, one from Alexandria in space group Pmn2_1, lies 11 meV per atom below the crystal."]}, "run_times": {"this_property": ["r²SCAN+rVV10 finite-difference Γ-point phonons with their ground state (8 atoms, 64 k-points): 3.0 min on 4 vCPUs (Intel Xeon Platinum 8259CL).", "r²SCAN DFPT permittivity and Born charges with their ground state (8 atoms, 64 k-points, further k-points of its own for the field's response): 38 s on 4 vCPUs (Intel Xeon 6975P-C).", "r²SCAN+rVV10 single point with band energies (8 atoms, 64 k-points, bands at 56 k-points): 17 s on 4 vCPUs (AMD EPYC).", "r²SCAN+rVV10 single point with band energies (8 atoms, 64 k-points, bands at 169 k-points): 27 s on 4 vCPUs (Intel Xeon).", "Together these used 18 vCPU-minutes."]}}